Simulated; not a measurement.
{"formula": "Rb5AuOBr2", "space_group": "Cmcm", "property": "orbital make-up of the electronic states", "method": {"name": "r²SCAN+rVV10, with Löwdin's projections of the states", "program": "our DFT code", "known_error": "In our tests on 61 crystals, our DFT code and VASP agreed within 0.05 eV on a centre and 1 point on a share nine times in ten, but another choice of orbitals often changes a share by 10 to 60% of itself, and typically moves a centre by 0.1 eV, or by 0.3 for an early metal's d and 0.7 for a metal's p."}, "notes": ["Our DFT code projects the states on free atoms' orbitals, made orthogonal by Löwdin's method, and our own script averages over energy, so counts and shares are approximate.", "A shell's centre is the mean energy of the middle 80% of its filled states, over all its element's atoms, and its marks are the means around their 10% and 90% points. Its count includes its share of the bonds, so a formally empty shell has one too.", "What a shell has below the lowest energy that is counted, as in the 2s bands of N, O and F, is left out, so its count can be short.", "Energies are from the valence-band top, and states are counted down to −12 eV, or −17 for Rb 4p. A shell may have gaps between its marks, so its centre is a mean and needn't be a level. Weight in a distant band can pull a mark far out, and the centre too.", "The shares of the highest filled and the lowest empty state are means over any states that are degenerate with them. Those within 0.3 eV can differ, since a flatter band nearby can outweigh that state.", "These states are calculated without spin–orbit coupling, which would split Au 5d, Br 4p and Rb 4p.", "The remaining notes are on the crystal's structure and ground state.", "In our tests on compounds of Rh, Ir, Pd, Pt or Au with oxygen or a halogen, the gap in r²SCAN+rVV10 was typically 30 to 50% narrower than HSE06's, which may itself be too wide."], "caution": "Some of these results are doubtful; see the notes after them.", "values": {"filled_shells": {"Rb 4p": {"electrons_per_atom": 6.0, "centre_eV": -11.34, "lower_mark_eV": -11.7, "upper_mark_eV": -10.9}, "Au 5d": {"electrons_per_atom": 10.0, "centre_eV": -2.71, "lower_mark_eV": -2.8, "upper_mark_eV": -2.6}, "O 2p": {"electrons_per_atom": 5.4, "centre_eV": -0.2, "lower_mark_eV": -0.4, "upper_mark_eV": -0.1}, "Br 4p": {"electrons_per_atom": 5.8, "centre_eV": -3.26, "lower_mark_eV": -3.5, "upper_mark_eV": -2.8}}, "shares_within_0.3_eV_of_the_valence_band_top_percent": {"O 2p": 89, "the rest": 11}, "shares_within_0.3_eV_of_the_conduction_band_bottom_percent": {"Br 4p": 2, "O 2p": 1, "the rest": 97}, "shares_of_the_highest_filled_state_percent": {"O 2p": 93, "the rest": 7}, "shares_of_the_lowest_empty_state_percent": {"Br 4p": 1, "the rest": 99}}, "structure": {"cell": {"a": 4.286, "b": 22.273, "c": 12.979}, "sites": [["Rb", "4a", 0, 0, 0], ["Rb", "4c", 0, 0.1434, 0.25], ["Rb", "4c", 0, 0.3841, 0.25], ["Rb", "8f", 0, 0.2288, 0.6135], ["Au", "4c", 0, 0.9942, 0.25], ["O", "4c", 0, 0.2644, 0.25], ["Br", "8f", 0, 0.3747, 0.5236]], "relaxed_in": "r²SCAN+rVV10", "starting_structure": "a calculated one from the Alexandria database"}, "ground_state": {"method": "r²SCAN+rVV10", "program": "our DFT code", "energy_above_hull_meV_per_atom": 67, "magnetic_order": "none"}, "notes_on_the_results": {"notes": ["The highest energy at which Rb 4p holds most of the states is −10.79 eV, and the next band begins 7.05 eV above that.", "The rest of the states lies in shells that aren't named, such as most elements' outer s, or in no orbital, as between the atoms. At the conduction-band bottom it is so large that the named shells are a poor description. Most metals' empty p shells aren't projected on, so their neighbours' counts and shares take in part of that weight."]}, "run_times": {"this_property": ["Our DFT code, r²SCAN+rVV10 single point with density of states (18 atoms, 108 k-points, 845-point k-mesh for the density of states): 1.7 min on 16 vCPUs (Intel Xeon)."]}}